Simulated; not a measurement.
{"formula": "Cr", "space_group": "Pm-3n", "property": "orbital make-up of the electronic states", "method": {"name": "r²SCAN, with Löwdin's projections of the states", "program": "our DFT code", "known_error": "In our tests on 61 crystals, our DFT code and VASP agreed within 0.05 eV on a centre and 1 point on a share nine times in ten, but another choice of orbitals often changes a share by 10 to 60% of itself, and typically moves a centre by 0.1 eV, or by 0.3 for an early metal's d and 0.7 for a metal's p."}, "notes": ["Our DFT code projects the states on free atoms' orbitals, made orthogonal by Löwdin's method, and our own script averages over energy, so counts and shares are approximate.", "A shell's centre is the mean energy of the middle 80% of its filled states, over all its element's atoms, and its marks are the means around their 10% and 90% points. Its count includes its share of the bonds, so a formally empty shell has one too.", "Energies are from the Fermi level, and states are counted down to −17 eV. A shell may have gaps between its marks, so its centre is a mean and needn't be a level. Weight in a distant band can pull a mark far out, and the centre too.", "Densities of states are of both spins, and are converged to about 5%, except beside narrow peaks and in dips. Those at the Fermi level are averaged over about 0.1 eV, so beside a steep edge they take in its tail.", "The rest of the states lies in shells that aren't named, such as most elements' outer s, or in no orbital, as between the atoms. Most metals' empty p shells aren't projected on, so their neighbours' counts and shares take in part of that weight.", "The remaining notes are on the crystal's structure and ground state.", "A real form can lie above another if it is made at high pressure or temperature. DFT can also misrank two forms, as r²SCAN puts rutile above anatase, and hcp Co above bcc."], "caution": "The crystal's structure or ground state is in some doubt; see the notes after the results.", "values": {"filled_shells": {"Cr 3d": {"electrons_per_atom": 5.2, "centre_eV": -2.23, "lower_mark_eV": -4.0, "upper_mark_eV": -0.7}}, "states_at_the_fermi_level_per_eV_per_atom": 0.46, "mean_states_per_eV_per_atom_in_ranges_from_the_fermi_level": {"−1.5 to 0 eV": 1.1, "−0.3 to 0 eV": 0.47, "0 to 0.3 eV": 0.6, "0 to 1.5 eV": 1.35}, "shares_at_the_fermi_level_percent": {"Cr 3d": 94, "the rest": 6}, "states_at_the_fermi_level_per_eV_per_atom_of_its_element": {"Cr 3d": 0.43}}, "structure": {"cell": {"a": 4.509}, "sites": [["Cr", "2a", 0, 0, 0], ["Cr", "6c", 0.25, 0, 0.5]], "relaxed_in": "r²SCAN", "starting_structure": "a calculated one from the Materials Project"}, "ground_state": {"method": "r²SCAN", "program": "our DFT code", "energy_above_hull_meV_per_atom": 355, "magnetic_order": "none"}, "notes_on_the_results": {"notes": ["Within 1.5 eV of the Fermi level the density of states, per eV and atom and averaged over about 0.1 eV, is highest (2.32) at +1.40 eV. Within 1.5 eV of the Fermi level it is lowest (0.46) at the Fermi level.", "The remaining notes are on the crystal's structure and ground state.", "Another structure of this formula, a measured one (COD 5000220) in space group Im-3m, lies 355 meV per atom below the crystal."]}, "run_times": {"this_property": ["Our DFT code, r²SCAN single point with density of states (8 atoms, 8×8×8 k-mesh, 15×15×15 k-mesh for the density of states): 20 s on 4 vCPUs (AMD EPYC)."]}}